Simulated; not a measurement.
{"layers_of": "SiH", "formula": "SiH", "series": "Only the coverage changes.", "face": "Rh(211)", "about": "Part of a network of reactions for the thermal atomic layer deposition of Rh on itself. The slab was cut from the crystal at rev-vdW-DF2's lattice (a = 3.811 Å), and is 8.4 Å thick, with its lowest 50% of atoms held. It has (111) terraces three atoms wide, between (100) steps. In rev-vdW-DF2's tests of this slab with Cl, CO and an adatom, a finer k-mesh than the energies' moved an energy of adsorption by up to 0.02 eV (1.3%), a wider cell (where the site was the same) by 0.006 eV (0.4%), and more held layers by 0.03 eV (1.7%), where the percentages are of those energies' mean size. The clean slab has no moment in rev-vdW-DF2, but r²SCAN+rVV10 has a magnetic state that is 2 meV an atom lower, which isn't used.", "method": "Plane-wave PAW DFT in our DFT code. rev-vdW-DF2 made the structures and vibrations, from starts that learned potentials proposed, and r²SCAN+rVV10, optB88-vdW and RPBE are single points on those structures. optB88-vdW is close kin to rev-vdW-DF2, so their agreement shows little. RPBE has no dispersion, so it binds large fragments too weakly, to the slab and to each other. A star marks what is adsorbed. Energies are electronic, with no zero-point energy unless they say so. PET-MAD ran with D3 dispersion. The slab is Rh72, with its lowest 36 atoms held, in a cell of 1.07 nm² by 25 Å, with a dipole correction. Its k-mesh is 2×2 shifted for structures and 3×3 for energies, which are extrapolated from a Gaussian smearing of 0.2 eV. Each energy had a search for lower electronic states. rev-vdW-DF2's also tested for a magnet, and the other methods have spin only where it found one. Each layer is the lowest that was found with every copy whole and touching the slab, and with no atom of the slab over about 1.8 Å from its site. It has to repeat with the cell, so an order that doesn't fit is missed. Copies may not come within bonding distance, of about 1.25 single bonds, except by metal, Si or B atoms, or as bare P. Nothing here tests a layer against breaking up, or against a compound of the film.", "known_errors": ["Against 9 binding energies of H, O and small molecules on Ru, Rh and Ir, derived from measurements, the mean absolute error was 0.33 eV (29% of the mean size) in rev-vdW-DF2, 0.49 (43%) in r²SCAN+rVV10, 0.33 (29%) in optB88-vdW and 0.29 (25%) in RPBE. In rev-vdW-DF2, all of them were too strong. RPBE's error is mostly that of NH₃ and two alkanes, which it binds too weakly or not at all. In rev-vdW-DF2, 7 differences between them of over 0.2 eV (0.61 on average) were 25% off, and 100% had the right sign. So rev-vdW-DF2 missed our pass mark (0.2 eV and 25%, with differences under 50% off and 85% right in sign). Trends between faces are barely tested. No measured case had a halogen, a precursor or a large ligand, or was on Mo or a compound.", "Against the 7 densest layers seen in vacuum on Ru and Rh, the mean absolute error was 0.10 of a layer (17% of the mean size) in rev-vdW-DF2, 0.14 (23%) in r²SCAN+rVV10, 0.10 (17%) in optB88-vdW and 0.08 (14%) in RPBE. Ours end where one more molecule binds by under 30 kT, partly at assumed temperatures, and Cl's and Br's were 56% and 31% too dense in rev-vdW-DF2, though slow sticking may limit the measured ones. Against 2 measured falls of binding with coverage on Ru, the mean absolute error was 0.18 eV (41% of the mean size) in rev-vdW-DF2, 0.15 (34%) in r²SCAN+rVV10, 0.18 (40%) in optB88-vdW and 0.07 (16%) in RPBE. So rev-vdW-DF2 met our pass mark (20% in the layers, and 0.2 eV and 50% in the falls). No measured case was of a large ligand, or on Mo or a compound.", "For 42 random fragments and faces, a search twice as long from another seed differed by 0.010 eV a copy on average over 216 counts (4% of their mean change with coverage), and 0.24 at worst, where no atom of the slab had moved by over 0.8 Å. Where one had, it was 0.037 eV a copy on average over 69 counts (11% of their mean change with coverage), and 0.23 at worst.", "In 54 random cases with no spin in the narrower cells, VASP's r²SCAN+rVV10 gave the changes in a copy's mean energy with coverage within 0.011 eV of this program's on average (2.4% of their mean size), and 0.05 eV at worst."], "search": "At each count the learned potential PET-MAD began 80 to 96 relaxations, of ordered and random arrangements and of changes to the lowest. Another learned potential also ranked the lowest, with short anneals. DFT relaxed up to 4 of each count, and a lower one may exist.", "reaction": "SiH4(g) → SiH* + 1.5 H2(g)", "how_to_read": "A further copy's energy is the mean for those added since the row before. Structures have z from the clean slab's highest atom. Distances between copies leave out H. Only the last listed copy vibrates, with everything else still, and it needn't be a typical one.", "clean_face_in_rev-vdW-DF2": {"sides_Å": [[10.44, 0.0], [-2.09, 10.23]], "repeats_of_its_smallest_cell": 6, "work_function_eV": 5.15, "highest_atoms_Å": "Rh 5.91 0.85 -2.24; Rh 5.91 9.37 -2.24; Rh 3.82 2.55 -2.24; Rh 8.00 7.67 -2.24; Rh -0.35 5.96 -2.24; Rh 1.74 4.26 -2.24; Rh 0.00 8.52 -1.37; Rh 2.08 6.82 -1.37; Rh 0.00 0.00 -1.37; Rh 4.17 5.11 -1.37; Rh 6.26 3.41 -1.37; Rh 8.35 1.70 -1.37; Rh 2.43 9.36 -0.72; Rh 4.51 7.66 -0.72; Rh 2.43 0.84 -0.72; Rh 6.60 5.95 -0.72; Rh 8.69 4.25 -0.72; Rh 0.34 2.55 -0.72; Rh 4.83 1.66 0.00; Rh 6.92 -0.05 0.00; Rh 2.75 3.36 0.00; Rh 6.92 8.48 0.00; Rh -1.43 6.77 0.00; Rh 0.66 5.07 0.00"}, "layers": [{"copies": 1, "per_nm²": 0.9, "each_further_copy_eV": {"rev-vdW-DF2": -2.67, "r²SCAN+rVV10": -2.93, "optB88-vdW": -2.48, "RPBE": -2.18, "range": "0.75 eV, 29% of their mean size (0.45 eV without RPBE)", "signs": "agree"}, "in_rev-vdW-DF2": {"copies_by_their_bonds": {"Si to 5 Rh": 1}, "bonds_to_the_slab_Å": {"Si–Rh": "2.38 to 2.77"}, "mean_bader_charge_e": 0.65, "work_function_eV": 5.14, "largest_move_of_a_slab_atom_Å": 0.06, "the_last_copy's_wavenumbers_cm-1": "222 235 314 456 496 2058", "structure_Å": "Si 9.21 9.15 0.54; H 9.62 9.65 1.90"}}, {"copies": 4, "per_nm²": 3.7, "each_further_copy_eV": {"rev-vdW-DF2": -2.55, "r²SCAN+rVV10": -2.8, "optB88-vdW": -2.34, "RPBE": -2.05, "range": "0.75 eV, 31% of their mean size (0.46 eV without RPBE)", "signs": "agree"}, "mean_of_all_copies_eV": {"rev-vdW-DF2": -2.58, "r²SCAN+rVV10": -2.84, "optB88-vdW": -2.38, "RPBE": -2.08}, "in_rev-vdW-DF2": {"copies_by_their_bonds": {"Si to 5 Rh": 4}, "bonds_to_the_slab_Å": {"Si–Rh": "2.36 to 2.77"}, "to_the_nearest_other_copy_Å": "2.91", "contacts_of_bonding_length_between_copies": {"Si–Si": 2}, "mean_bader_charge_e": 0.66, "work_function_eV": 5.1, "largest_move_of_a_slab_atom_Å": 0.1, "the_last_copy's_wavenumbers_cm-1": "228 249 314 456 534 2066", "structure_Å": "Si -1.14 9.08 0.56; H -0.70 9.66 1.88; Si 5.12 3.97 0.56; H 5.56 4.55 1.88; Si 2.86 5.81 0.56; H 3.34 6.35 1.88; Si 9.13 0.70 0.56; H 9.60 1.24 1.88"}}, {"copies": 6, "per_nm²": 5.6, "each_further_copy_eV": {"rev-vdW-DF2": -2.01, "r²SCAN+rVV10": -2.27, "optB88-vdW": -1.74, "RPBE": -1.53, "range": "0.74 eV, 39% of their mean size (0.53 eV without RPBE)", "signs": "agree"}, "mean_of_all_copies_eV": {"rev-vdW-DF2": -2.39, "r²SCAN+rVV10": -2.65, "optB88-vdW": -2.17, "RPBE": -1.9}, "in_rev-vdW-DF2": {"copies_by_their_bonds": {"Si to 5 Rh": 6}, "bonds_to_the_slab_Å": {"Si–Rh": "2.39 to 2.79"}, "to_the_nearest_other_copy_Å": "2.69 to 2.70", "contacts_of_bonding_length_between_copies": {"Si–Si": 6}, "mean_bader_charge_e": 0.67, "work_function_eV": 5.04, "largest_move_of_a_slab_atom_Å": 0.11, "the_last_copy's_wavenumbers_cm-1": "237 300 316 469 601 2069", "structure_Å": "Si 2.94 5.73 0.57; H 3.45 6.36 1.84; Si 9.20 0.62 0.57; H 9.72 1.24 1.84; Si 5.03 4.03 0.57; H 5.54 4.66 1.84; Si -1.24 9.14 0.57; H -0.72 9.77 1.84; Si 0.85 7.44 0.57; H 1.36 8.06 1.84; Si 7.12 2.32 0.57; H 7.63 2.95 1.84"}}, {"copies": 8, "per_nm²": 7.5, "each_further_copy_eV": {"rev-vdW-DF2": -1.69, "r²SCAN+rVV10": -1.79, "optB88-vdW": -1.55, "RPBE": -1.22, "range": "0.57 eV, 36% of their mean size (0.24 eV without RPBE)", "signs": "agree"}, "mean_of_all_copies_eV": {"rev-vdW-DF2": -2.21, "r²SCAN+rVV10": -2.43, "optB88-vdW": -2.01, "RPBE": -1.73}, "in_rev-vdW-DF2": {"copies_by_their_bonds": {"Si to 5 Rh": 6, "Si to 3 Rh": 2}, "bonds_to_the_slab_Å": {"Si–Rh": "2.29 to 2.76"}, "to_the_nearest_other_copy_Å": "2.68 to 3.03", "contacts_of_bonding_length_between_copies": {"Si–Si": 6}, "mean_bader_charge_e": 0.68, "work_function_eV": 4.82, "largest_move_of_a_slab_atom_Å": 0.3, "the_last_copy_is_bonded": "Si to 3 Rh", "the_last_copy's_wavenumbers_cm-1": "208 241 388 498 532 2082", "structure_Å": "Si 3.00 5.79 0.56; H 3.51 6.39 1.84; Si 9.24 0.67 0.60; H 9.48 1.00 2.05; Si 0.90 7.51 0.57; H 1.38 8.13 1.84; Si 5.07 4.05 0.58; H 5.60 4.67 1.84; Si 7.16 2.38 0.60; H 7.44 2.68 2.05; Si -1.22 9.18 0.58; H -0.72 9.83 1.84; Si 1.03 3.13 1.54; H 0.70 2.70 2.94; Si -1.32 5.04 1.53; H -1.67 4.64 2.94"}}, {"copies": 10, "per_nm²": 9.4, "each_further_copy_eV": {"rev-vdW-DF2": -1.65, "r²SCAN+rVV10": -1.75, "optB88-vdW": -1.51, "RPBE": -1.15, "range": "0.60 eV, 40% of their mean size (0.24 eV without RPBE)", "signs": "agree"}, "mean_of_all_copies_eV": {"rev-vdW-DF2": -2.1, "r²SCAN+rVV10": -2.29, "optB88-vdW": -1.91, "RPBE": -1.61}, "in_rev-vdW-DF2": {"copies_by_their_bonds": {"Si to 5 Rh": 6, "Si to 3 Rh": 4}, "bonds_to_the_slab_Å": {"Si–Rh": "2.28 to 2.74"}, "to_the_nearest_other_copy_Å": "2.68 to 2.98", "contacts_of_bonding_length_between_copies": {"Si–Si": 6}, "mean_bader_charge_e": 0.69, "work_function_eV": 4.65, "largest_move_of_a_slab_atom_Å": 0.27, "the_last_copy_is_bonded": "Si to 5 Rh", "the_last_copy's_wavenumbers_cm-1": "236 296 320 488 586 2045", "structure_Å": "Si 2.90 1.64 1.53; H 2.55 1.26 2.94; Si 7.08 6.76 1.53; H 6.72 6.37 2.94; Si 5.21 -0.24 1.53; H 4.90 -0.66 2.94; Si -1.06 4.87 1.53; H -1.37 4.45 2.94; Si 0.95 7.54 0.61; H 1.21 7.85 2.06; Si 7.21 2.42 0.61; H 7.47 2.74 2.06; Si 5.11 4.14 0.61; H 5.36 4.46 2.06; Si -1.16 9.25 0.61; H -0.90 9.57 2.06; Si 2.99 5.79 0.58; H 3.52 6.44 1.84; Si 9.25 0.68 0.58; H 9.78 1.32 1.84"}}, {"copies": 12, "per_nm²": 11.2, "each_further_copy_eV": {"rev-vdW-DF2": -1.31, "r²SCAN+rVV10": -1.47, "optB88-vdW": -1.12, "RPBE": -0.89, "range": "0.58 eV, 48% of their mean size (0.35 eV without RPBE)", "signs": "agree"}, "mean_of_all_copies_eV": {"rev-vdW-DF2": -1.97, "r²SCAN+rVV10": -2.16, "optB88-vdW": -1.78, "RPBE": -1.49}, "in_rev-vdW-DF2": {"copies_by_their_bonds": {"Si to 5 Rh": 6, "Si to 3 Rh": 6}, "bonds_to_the_slab_Å": {"Si–Rh": "2.31 to 2.49"}, "to_the_nearest_other_copy_Å": "2.69 to 2.70", "contacts_of_bonding_length_between_copies": {"Si–Si": 12}, "mean_bader_charge_e": 0.67, "work_function_eV": 4.5, "largest_move_of_a_slab_atom_Å": 0.28, "the_last_copy_is_bonded": "Si to 3 Rh", "the_last_copy's_wavenumbers_cm-1": "235 291 373 538 581 2085", "structure_Å": "Si 3.08 5.90 0.63; H 3.31 6.18 2.09; Si 9.34 0.78 0.63; H 9.57 1.06 2.09; Si 0.99 7.60 0.63; H 1.22 7.88 2.09; Si 5.16 4.19 0.63; H 5.39 4.47 2.09; Si 7.25 2.49 0.63; H 7.48 2.77 2.09; Si -1.10 9.31 0.63; H -0.87 9.59 2.09; Si 0.94 3.28 1.54; H 0.59 2.85 2.94; Si 9.28 4.98 1.53; H 8.93 4.55 2.93; Si 7.20 6.69 1.54; H 6.85 6.26 2.94; Si 3.02 10.09 1.54; H 2.68 9.67 2.94; Si 5.11 8.39 1.53; H 4.76 7.96 2.93; Si 3.02 1.57 1.53; H 2.67 1.14 2.93"}}, {"copies": 14, "per_nm²": 13.1, "each_further_copy_eV": {"rev-vdW-DF2": 0.46, "r²SCAN+rVV10": 0.4, "optB88-vdW": 0.69, "RPBE": 0.85, "range": "0.45 eV, 75% of their mean size (0.29 eV without RPBE)", "signs": "agree"}, "mean_of_all_copies_eV": {"rev-vdW-DF2": -1.62, "r²SCAN+rVV10": -1.79, "optB88-vdW": -1.43, "RPBE": -1.16}, "in_rev-vdW-DF2": {"copies_by_their_bonds": {"Si to 3 Rh": 6, "Si to 5 Rh": 6, "Si to 2 Rh": 2}, "bonds_to_the_slab_Å": {"Si–Rh": "2.25 to 2.50"}, "to_the_nearest_other_copy_Å": "2.38 to 2.78", "contacts_of_bonding_length_between_copies": {"Si–Si": 18}, "mean_bader_charge_e": 0.62, "work_function_eV": 4.41, "largest_move_of_a_slab_atom_Å": 0.37, "the_last_copy_is_bonded": "Si to 5 Rh", "the_last_copy's_wavenumbers_cm-1": "253 309 330 580 735 2016", "structure_Å": "Si 5.81 6.99 1.53; H 5.07 6.64 2.79; Si 1.63 1.87 1.53; H 0.89 1.52 2.79; Si 7.77 5.38 1.53; H 7.58 4.59 2.79; Si 1.51 10.50 1.53; H 1.31 9.70 2.79; Si -0.40 3.77 1.43; H -0.68 3.43 2.86; Si 5.86 -1.35 1.43; H 5.58 -1.69 2.86; Si 7.21 2.38 0.62; H 7.48 2.56 2.09; Si 0.95 7.50 0.62; H 1.22 7.67 2.09; Si 3.82 2.54 2.19; H 4.27 3.10 3.50; Si 7.99 7.66 2.19; H 8.45 8.22 3.50; Si 5.12 4.14 0.50; H 5.36 4.43 1.98; Si -1.14 9.26 0.50; H -0.91 9.54 1.98; Si 9.24 0.72 0.62; H 9.36 1.02 2.09; Si 2.98 5.84 0.62; H 3.10 6.14 2.09"}}, {"copies": 16, "per_nm²": 15.0, "each_further_copy_eV": {"rev-vdW-DF2": 0.1, "r²SCAN+rVV10": 0.05, "optB88-vdW": 0.32, "RPBE": 0.48, "range": "0.43 eV, 181% of their mean size (0.27 eV without RPBE)", "signs": "agree"}, "mean_of_all_copies_eV": {"rev-vdW-DF2": -1.41, "r²SCAN+rVV10": -1.56, "optB88-vdW": -1.21, "RPBE": -0.95}, "in_rev-vdW-DF2": {"copies_by_their_bonds": {"Si to 5 Rh": 6, "Si to 3 Rh": 6, "Si to 2 Rh": 4}, "bonds_to_the_slab_Å": {"Si–Rh": "2.33 to 2.52"}, "to_the_nearest_other_copy_Å": "2.34 to 2.71", "contacts_of_bonding_length_between_copies": {"Si–Si": 26}, "mean_bader_charge_e": 0.57, "work_function_eV": 4.36, "largest_move_of_a_slab_atom_Å": 0.4, "the_last_copy_is_bonded": "Si to 2 Rh", "the_last_copy's_wavenumbers_cm-1": "251 299 341 530 546 2098", "structure_Å": "Si 7.21 2.41 0.60; H 7.43 2.57 2.09; Si 3.84 2.57 2.15; H 4.27 3.10 3.48; Si 3.69 8.70 1.51; H 2.97 8.36 2.78; Si 1.54 10.52 1.48; H 1.30 9.74 2.74; Si 9.31 0.78 0.50; H 9.50 1.07 1.97; Si 5.14 4.17 0.49; H 5.31 4.37 1.98; Si 7.81 5.27 1.67; H 7.16 4.51 2.79; Si 9.88 3.65 1.51; H 9.69 2.88 2.78; Si 5.68 7.00 1.67; H 5.08 6.21 2.79; Si 0.99 7.58 0.50; H 1.23 7.82 1.97; Si 1.65 1.90 1.48; H 0.94 1.52 2.74; Si 7.93 7.58 2.29; H 8.49 8.28 3.49; Si -1.10 9.31 0.52; H -0.88 9.58 1.99; Si 3.01 5.84 0.60; H 3.12 6.09 2.09; Si -0.31 5.87 2.21; H 0.22 6.47 3.48; Si 5.81 9.40 2.21; H 6.29 10.03 3.48"}}, {"copies": 18, "per_nm²": 16.9, "each_further_copy_eV": {"rev-vdW-DF2": 0.58, "r²SCAN+rVV10": 0.55, "optB88-vdW": 0.82, "RPBE": 0.97, "range": "0.42 eV, 58% of their mean size (0.27 eV without RPBE)", "signs": "agree"}, "mean_of_all_copies_eV": {"rev-vdW-DF2": -1.19, "r²SCAN+rVV10": -1.33, "optB88-vdW": -0.98, "RPBE": -0.74}, "in_rev-vdW-DF2": {"copies_by_their_bonds": {"Si to 5 Rh": 6, "Si to 2 Rh": 6, "Si to 3 Rh": 6}, "bonds_to_the_slab_Å": {"Si–Rh": "2.39 to 2.55"}, "to_the_nearest_other_copy_Å": "2.40 to 2.70", "contacts_of_bonding_length_between_copies": {"Si–Si": 36}, "mean_bader_charge_e": 0.52, "work_function_eV": 4.36, "largest_move_of_a_slab_atom_Å": 0.35, "the_last_copy_is_bonded": "Si to 2 Rh", "the_last_copy's_wavenumbers_cm-1": "269 294 313 532 576 2096", "structure_Å": "Si 7.23 2.46 0.50; H 7.40 2.67 1.98; Si 3.74 2.45 2.24; H 4.29 3.12 3.47; Si 3.59 8.65 1.64; H 2.97 7.90 2.78; Si 1.50 10.36 1.64; H 0.88 9.60 2.78; Si 9.32 0.76 0.50; H 9.49 0.97 1.98; Si 5.14 4.17 0.50; H 5.31 4.37 1.98; Si 7.76 5.24 1.64; H 7.14 4.49 2.78; Si -0.59 3.54 1.64; H -1.21 2.78 2.78; Si 5.67 6.95 1.64; H 5.06 6.19 2.78; Si 0.97 7.58 0.50; H 1.14 7.78 1.98; Si 1.50 1.84 1.64; H 0.88 1.08 2.78; Si 7.92 7.57 2.24; H 8.46 8.23 3.47; Si -1.12 9.28 0.50; H -0.95 9.49 1.98; Si 3.06 5.87 0.50; H 3.22 6.08 1.98; Si -0.43 5.86 2.24; H 0.11 6.53 3.47; Si 5.83 9.27 2.24; H 6.37 9.94 3.47; Si 5.83 0.75 2.24; H 6.37 1.41 3.47; Si 1.66 4.16 2.24; H 2.20 4.82 3.47"}}], "denser_layers": "With 19 copies DFT's relaxations left no such layer: a copy broke up (2 starts). So the last row is where the search ended, and a real layer may saturate before or after it.", "unevenness": "In rev-vdW-DF2 these counts lie above patches of a thinner and a denser layer: 14 (0.36 eV a cell). Either the copies gather into islands, or the cell or the search missed a lower arrangement.", "lower_structures": ["In rev-vdW-DF2, with 18 in the cell, a start in which a copy broke up ended 1.69 eV a cell lower, so that layer is at best metastable."], "whether_the_methods_agree_on_further_copies": {"margin_eV": 0.05, "on_each_member's_sign": {"agree": 8, "disagree": 0, "too_close_to_tell": 1}, "on_each_pair's_order": {"agree": 35, "disagree": 0, "too_close_to_tell": 1}}, "run_times": ["a search for a fragment's layers with the learned potential PET-MAD (116 atoms): 4,126 s on 16 vCPUs (AMD EPYC).", "anneals by molecular dynamics, and relaxations with a learned potential, and not DFT, 10 runs (74 to 110 atoms): 32 to 137 s each on one shared H100.", "relaxations with a learned potential, and not DFT, 10 runs (74 to 110 atoms): 1 to 2 s each on one shared H100.", "rev-vdW-DF2 relaxation of a slab in our DFT code, 37 runs (72 to 110 atoms): 34 to 372 s each on 16 vCPUs (AMD EPYC, Intel Xeon).", "rev-vdW-DF2 single point on a slab in our DFT code, with a search for lower electronic states, 11 runs (72 to 108 atoms): 25 to 712 s each on 16 vCPUs (AMD EPYC).", "r²SCAN+rVV10 single point on a slab in our DFT code, with a search for lower electronic states, 10 runs (72 to 108 atoms): 122 to 280 s each on 16 vCPUs (AMD EPYC).", "optB88-vdW single point on a slab in our DFT code, with a search for lower electronic states, 10 runs (72 to 108 atoms): 38 to 83 s each on 16 vCPUs (AMD EPYC, Intel Xeon).", "RPBE single point on a slab in our DFT code, with a search for lower electronic states, 10 runs (72 to 108 atoms): 29 to 96 s each on 16 vCPUs (AMD EPYC, Intel Xeon).", "rev-vdW-DF2 force constants of an adsorbate by finite differences in our DFT code, 9 runs (74 to 108 atoms): 257 to 339 s each on 16 vCPUs (AMD EPYC)."]}